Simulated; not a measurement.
{"formula": "Hg4BeSe5", "space_group": "I-4", "property": "point defect", "of": {"defect": "Al on Be's site"}, "method": {"name": "HSE06 supercell at one k-point, with the atoms held where r²SCAN+rVV10 left them after a search in PBEsol, and corrected for its size", "program": "VASP 6.6.1, with our DFT code for the band gap and the permittivities, and pydefect 0.10.1 for the correction"}, "notes": ["Charges from +1 to −1 were calculated, in a supercell of 50 atoms whose images lie 11.1 Å apart. There, at one mean-value k-point, away from Γ, VASP relaxed eight defect structures with PBEsol, and then, with r²SCAN+rVV10, the best at each charge that the defect held. A relaxation stops, often at its first step in the second functional, once it is predicted to gain under 4 meV more in the first or 8 meV in the second, and that gain is counted. One that runs out of steps may have up to 50 meV left. The size correction (after Kumagai and Oba) uses a static permittivity of 18.8 to 20.0 by axis, from our DFT code's perturbation theory with r²SCAN. That functional gives this crystal a direct gap of only 0.16 eV, so the permittivity is a rough one, from a coarse k-mesh that avoids the points of high symmetry.", "A shallow level's depth isn't the hybrid's own, since the model takes its mass and permittivity from the study in r²SCAN.", "The remaining notes are on the crystal's structure and ground state.", "With spin–orbit coupling a gap in r²SCAN+rVV10 is usually too narrow, so it needn't be nearer the real one than the gap without."], "caution": "Some of these results are doubtful; see the notes after them.", "structure": {"cell": {"a": 9.336, "c": 5.957}, "sites": [["Hg", "8g", 0.1011, 0.2874, 0.4983], ["Be", "2a", 0, 0, 0], ["Se", "2c", 0, 0.5, 0.25], ["Se", "8g", 0.0843, 0.8201, 0.789]], "relaxed_in": "r²SCAN+rVV10", "starting_structure": "a calculated one, made by putting other elements into a structure from the Materials Project or the Crystallography Open Database and relaxing it with the learned potential PET-OMat"}, "values": {"host_band_gap_eV": 0.62, "stable_charges": [1, 0], "transition_levels": [{"charges": "+1/0", "above_valence_band_eV": 0.62, "below_conduction_band_eV": 0.0, "kind": "shallow donor"}]}, "ground_state": {"method": "r²SCAN+rVV10", "program": "our DFT code", "energy_above_hull_meV_per_atom": 35, "magnetic_order": "none"}, "notes_on_the_results": {"notes": ["VASP then ran HSE06 on two of the defect's structures and on the perfect cell, with the atoms held. Those are the states that were stable in r²SCAN or might become so, and the hybrid hasn't tested any other charge. The valence-band top is the perfect cell's highest level, moved by r²SCAN's step from its k-point to the true top, and the gap of 0.6 eV is HSE06's by our DFT code. Spin–orbit coupling is left out, and may narrow that gap by up to a few tenths of an eV.", "As the Fermi level rises through the gap, the defect's charge goes from +1 to 0. (+1/0) is shallow: no deeper state of its electron was found, and a hydrogen-like model with a calculated band mass of 0.061 free-electron masses binds it by under 0.01 eV. No negative state was found to be stable in the gap.", "Counting from the valence-band top, the study from r²SCAN+rVV10's energies, in the same gap, has (+1/0) shallow, under 0.01 eV from the conduction-band bottom by a hydrogen-like model.", "At a charge of +1, it has 4 Se at 2.40 Å, where Be had 4 Se at 2.24 Å.", "In HSE06 some of the charge is in a band at a charge of 0, so that state is left out.", "At a charge of −1 the extra electrons spread widely from each of the search's usual starting structures that settled in PBEsol, whose conduction band lies too low. So three distorted starting structures were relaxed again at a k-point where that band lies 0.52 eV higher. None gave a settled structure with those electrons localised in the gap. A DX centre isn't ruled out.", "These further numbers aren't settled. A state at a charge of 0 isn't counted, since some of the charge is in a band. If it is counted, then by HSE06's own states, at +1 and 0, (+1/0) lies 1.07 eV inside the conduction band. The energy of so spread an electron depends on the cell. At its one k-point, the perfect crystal's lowest empty level lies 1.27 eV above the conduction-band bottom, and the electron gains up to 0.10 eV by exchange with itself.", "With so narrow a gap in r²SCAN the bands are far from parabolic, so the band mass is rough, and so is a shallow level's depth. Only the nearest neighbours are listed, so longer bonds may be left out.", "The remaining notes are on the crystal's structure and ground state.", "In r²SCAN+rVV10, a gap as narrow as this crystal's is often half the real one, or less."], "on_the_method": {"known_error": "Twenty donors' levels were 0.13 eV from measured ones on average, but the eight deeper than 0.1 eV were 0.3 off and the worst 1.2."}}, "run_times": {"this_property": ["Our DFT code, r²SCAN single point, 2 runs (10 atoms): 8 s (32 k-points) and 15 s (160 k-points) on 4 vCPUs (AMD EPYC).", "Our DFT code, r²SCAN single point with band energies (10 atoms, 96 k-points, bands at 91 k-points): 10 s on 16 vCPUs (AMD EPYC).", "Our DFT code, r²SCAN single point with band energies, 2 runs (10 atoms, 96 k-points, bands at 3 k-points): 10 s each on 4 vCPUs (AMD EPYC).", "Our DFT code, HSE06 single point (10 atoms, 81 k-points): 86 s on 16 vCPUs (Intel Xeon).", "Our DFT code, HSE06 single point with band energies (10 atoms, 81 k-points, bands at 3 k-points): 81 s on 16 vCPUs (AMD EPYC).", "Our DFT code, r²SCAN single point with band energies (10 atoms, 81 k-points, bands at 4 k-points): 15 s on 4 vCPUs (Intel Xeon 6975P-C).", "Our DFT code, r²SCAN DFPT permittivity and Born charges with their ground state (10 atoms, 45 k-points): 12 min on 4 vCPUs (Intel Xeon 6975P-C).", "Our DFT code, r²SCAN DFPT Γ-point phonons with their ground state (10 atoms, 45 k-points): 93 min on 4 vCPUs (AMD EPYC).", "pydefect, finite-size charge corrections, 8 runs: 2 s each on 4 vCPUs, summing to 16 s.", "Its runs, timed or not, include those on the perfect crystal, and the semilocal search for the defect's structures."]}}